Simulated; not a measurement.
{"material": "amorphous Si₄₁Te₅₉", "family": "selector and phase-change alloys", "design": {"base": "Te", "second": "Si", "second_percent": 41, "third": null, "third_percent": 0, "fourth": null, "fourth_percent": 0}, "nominal_atomic_percent": {"Si": 41.0, "Te": 59.0}, "method": "One cell of this glass, which learned potentials quenched from the melt and DFT then relaxed. One cell's values scatter about the glass's. The melts were cooled under a load, which was chosen to bring six trial glasses near their measured densities. So fast a quench leaves more disorder than a real glass has, and the composition may really crystallise or unmix. VASP then calculated the cells in r²SCAN+rVV10 at one k-point, without spin. A cell counts as relaxed if no force is over 0.15 eV/Å. A learned potential proposes how the ions follow a strain or a field, and directions in which it slides are pinned. That can leave one cell's modulus a fifth too high. The moduli are Voigt's averages, an upper bound. Neighbours are counted within 0.4 Å of the sum of their covalent radii but not across four-membered rings, and their means are over the atoms. The mean bond length averages each kind of bond's median. The formation energy is from the elements' crystals and molecules, whose runs had their own cutoff and k-meshes, with no correction. The electrons' responses are plain r²SCAN's. The spectrum is of independent electrons on a finer mesh, with the empty bands raised by HSE06's shift. Tauc's line is fitted where α is 100,000 to 400,000 per cm. The index is at 1550 nm, from that spectrum alone. The index leaves out the defects' absorption, below the Tauc gap or under 0.25 eV in r²SCAN. A nearly gapless cell's index can be a fifth from the others'.", "check_against_measurements": {"summary": "Against measurements on chalcogenide films and glasses, this method's mean error, and its root-mean-square error in a change, were: density 3% low and 4% (32 cases, and 1 with no value); Young's modulus 14% low and 20% (32 cases); index 7% high and 11% (18 cases); dielectric constant κ 4% high and 24% (8 cases, and 2 with no value); Tauc gap 22% low and 29% (27 cases). Over amorphous materials of all sorts, they were 1% high and 2% for 50 bond lengths, and 1% high and 13% for 53 coordination numbers. Between like materials the Tauc gap did no better than predicting no change. There were too few cases to judge dielectric constant κ. No formation energy or thermal conductivity was compared.", "properties": {"density": {"bar": "met", "least_change_taken_as_resolved": "10%"}, "Young's modulus": {"bar": "missed, with an error in a change of 20%, against a bar of 13% and 44% for predicting no change", "least_change_taken_as_resolved": "22%"}, "refractive index": {"bar": "missed, with an error in a change of 11%, against a bar of 3.5% and 22% for predicting no change", "least_change_taken_as_resolved": "13%"}, "mean bond length": {"bar": "missed, with an error in a change of 2.7% among films, against a bar of 2% and 22% for predicting no change", "least_change_taken_as_resolved": "4%"}, "mean coordination number": {"bar": "missed, with an error in a change of 13% (15% among films), against a bar of 10% and 69% for predicting no change", "least_change_taken_as_resolved": "17%"}}, "failed": {"Tauc gap, between like materials": "an error in a change of 29%, against a bar of 9% and 24% for predicting no change"}}, "atoms_in_the_cell": {"Si": 41, "Te": 59}, "density_g_per_cm3": 4.371, "youngs_modulus_gpa": 26.619, "mean_coordination": 2.82, "mean_bond_length_angstrom": 2.512, "formation_energy_ev_per_atom": 0.032, "bulk_modulus_gpa": 18.003, "shear_modulus_gpa": 10.617, "failures": [], "structure_from_the_learned_potential": {"cubic_cell_side_angstrom": 14.894, "positions_angstrom": {"Si": [[0.513, 1.558, 5.822], [6.633, 5.586, 13.785], [8.416, 7.221, 7.979], [10.547, 0.224, 0.773], [6.824, 12.489, 1.748], [3.989, 13.568, 11.185], [0.219, 5.821, 9.771], [10.096, 4.005, 8.381], [1.348, 6.313, 11.764], [4.664, 6.029, 3.105], [0.589, 10.118, 3.198], [4.173, 8.035, 4.383], [2.938, 9.854, 3.519], [13.168, 11.118, 6.743], [4.789, 4.453, 14.656], [7.91, 6.769, 0.482], [14.236, 0.21, 7.4], [0.492, 3.765, 6.586], [11.877, 0.49, 7.712], [10.394, 13.513, 7.888], [10.433, 11.764, 0.971], [10.176, 6.027, 0.337], [6.22, 10.215, 2.027], [12.216, 12.002, 10.553], [3.679, 5.711, 11.383], [14.698, 11.323, 0.306], [8.373, 12.391, 14.86], [11.778, 5.538, 7.696], [4.66, 7.661, 6.68], [12.489, 12.065, 14.667], [1.959, 13.018, 6.269], [0.565, 14.129, 9.243], [8.354, 14.344, 7.136], [3.147, 6.174, 7.573], [8.891, 1.238, 5.764], [4.347, 0.436, 14.777], [2.312, 5.031, 5.74], [7.931, 13.559, 3.543], [13.198, 5.134, 14.092], [10.056, 3.792, 14.493], [7.828, 9.154, 0.668]], "Te": [[1.745, 12.006, 8.559], [10.367, 2.509, 1.764], [8.026, 3.578, 12.986], [10.537, 7.462, 6.591], [12.783, 14.583, 14.578], [11.376, 1.37, 5.356], [4.285, 3.91, 4.574], [6.75, 0.462, 8.788], [8.109, 3.294, 6.949], [1.222, 7.596, 8.287], [5.596, 7.238, 12.177], [5.419, 2.404, 1.091], [11.998, 3.167, 13.055], [13.331, 5.025, 5.762], [1.551, 6.76, 4.161], [3.873, 3.482, 12.543], [2.805, 0.525, 6.172], [3.764, 11.688, 5.109], [5.555, 12.849, 9.319], [7.208, 5.592, 2.633], [10.772, 11.652, 6.177], [14.845, 8.908, 1.021], [10.054, 9.497, 1.92], [12.645, 6.29, 9.978], [8.832, 5.61, 9.914], [7.701, 10.458, 13.37], [3.864, 9.903, 1.16], [3.214, 5.926, 1.023], [4.974, 9.179, 8.684], [6.734, 6.314, 6.334], [13.447, 14.191, 10.801], [11.184, 5.952, 2.667], [6.55, 9.297, 4.293], [7.415, 12.446, 5.743], [0.526, 3.393, 9.057], [11.169, 2.056, 9.602], [5.561, 0.057, 12.603], [3.34, 11.379, 12.277], [11.755, 7.164, 13.626], [0.526, 12.53, 2.388], [0.59, 8.533, 12.325], [14.288, 13.192, 5.653], [11.899, 10.652, 12.653], [14.625, 1.535, 3.423], [1.838, 0.679, 14.782], [9.841, 12.663, 10.164], [13.636, 5.088, 1.687], [0.644, 4.456, 13.387], [10.542, 13.526, 2.852], [7.379, 1.094, 3.773], [2.296, 2.108, 2.293], [8.674, 14.733, 14.013], [7.712, 9.551, 8.695], [0.777, 12.237, 12.999], [4.574, 13.633, 1.713], [13.306, 10.231, 9.117], [4.403, 4.725, 9.179], [14.129, 9.287, 5.266], [2.325, 0.502, 10.585]]}}, "structure_relaxed_by_dft": {"cubic_cell_side_angstrom": 14.884, "positions_angstrom": {"Si": [[0.552, 1.569, 5.81], [6.597, 5.609, 13.757], [8.477, 7.171, 7.92], [10.533, 0.285, 0.75], [6.867, 12.48, 1.761], [3.937, 13.45, 11.163], [0.251, 5.851, 9.75], [10.121, 3.957, 8.404], [1.292, 6.297, 11.789], [4.652, 6.041, 3.081], [0.618, 10.085, 3.234], [4.321, 8.062, 4.347], [2.947, 9.765, 3.534], [13.178, 11.141, 6.707], [4.771, 4.467, 14.642], [7.881, 6.782, 0.453], [14.235, 0.244, 7.373], [0.553, 3.763, 6.587], [11.889, 0.524, 7.721], [10.43, 13.526, 7.841], [10.451, 11.798, 1.0], [10.132, 6.034, 0.312], [6.225, 10.206, 1.986], [12.226, 11.979, 10.541], [3.619, 5.726, 11.394], [14.711, 11.348, 0.336], [8.412, 12.414, 14.851], [11.797, 5.474, 7.652], [4.712, 7.662, 6.643], [12.504, 12.109, 14.698], [1.901, 13.014, 6.19], [0.559, 14.134, 9.192], [8.344, 14.321, 7.16], [3.171, 6.213, 7.541], [8.821, 1.264, 5.828], [4.334, 0.405, 14.836], [2.314, 5.067, 5.726], [7.933, 13.547, 3.573], [13.166, 5.143, 14.06], [9.964, 3.814, 14.439], [7.814, 9.159, 0.632]], "Te": [[1.706, 11.994, 8.47], [10.227, 2.542, 1.74], [7.988, 3.626, 12.883], [10.58, 7.403, 6.523], [12.812, 14.63, 14.641], [11.3, 1.536, 5.436], [4.263, 3.91, 4.543], [6.819, 0.371, 8.937], [7.988, 3.17, 7.241], [1.312, 7.675, 8.34], [5.488, 7.286, 12.225], [5.473, 2.415, 1.04], [11.951, 3.159, 13.065], [13.394, 5.027, 5.75], [1.476, 6.72, 4.097], [3.885, 3.484, 12.513], [2.828, 0.493, 6.081], [3.726, 11.598, 5.161], [5.574, 12.703, 9.364], [7.193, 5.576, 2.592], [10.786, 11.662, 6.132], [14.879, 8.924, 1.007], [10.015, 9.545, 1.949], [12.651, 6.26, 9.931], [8.903, 5.642, 9.917], [7.712, 10.493, 13.349], [3.863, 9.915, 1.152], [3.149, 5.884, 1.046], [5.056, 9.141, 8.682], [6.743, 6.218, 6.352], [13.426, 14.19, 10.756], [11.156, 5.938, 2.642], [6.647, 9.269, 4.25], [7.369, 12.443, 5.777], [0.56, 3.403, 9.059], [11.257, 2.053, 9.661], [5.509, 14.751, 12.659], [3.125, 11.22, 12.08], [11.714, 7.195, 13.612], [0.616, 12.507, 2.429], [0.444, 8.497, 12.382], [14.212, 13.248, 5.587], [11.838, 10.701, 12.683], [14.603, 1.534, 3.427], [1.836, 0.639, 14.823], [9.869, 12.649, 10.112], [13.62, 5.08, 1.649], [0.594, 4.389, 13.334], [10.564, 13.605, 2.867], [7.299, 1.083, 3.846], [2.245, 2.148, 2.314], [8.721, 14.737, 13.941], [7.787, 9.504, 8.626], [0.72, 12.275, 12.995], [4.659, 13.686, 1.879], [13.289, 10.216, 9.072], [4.397, 4.768, 9.191], [14.129, 9.26, 5.29], [2.366, 0.472, 10.5]]}}, "run_times": ["melt and quench on a learned NEP in LAMMPS, and an anneal on PET-MAD-S 1.6, 6 runs (100 atoms): 1,072 to 1,658 s each on 4 vCPUs (AMD EPYC).", "r²SCAN+rVV10 relaxation in VASP, 6 runs (100 atoms): 478 to 1,079 s each on 16 vCPUs (AMD EPYC, Intel Xeon).", "r²SCAN response to a field in VASP, 4 runs (100 atoms): 1,056 to 3,291 s each on 16 vCPUs (AMD EPYC, Intel Xeon).", "r²SCAN+rVV10 force constants in VASP, 4 runs (100 atoms): 645 to 899 s each on 16 vCPUs (AMD EPYC, Intel Xeon).", "r²SCAN+rVV10 elastic constants in VASP, 6 runs (100 atoms): 870 to 4,505 s each on 16 vCPUs (AMD EPYC, Intel Xeon).", "HSE06 levels in VASP, 4 runs (100 atoms): 156 to 203 s each on 16 vCPUs (AMD EPYC, Intel Xeon).", "r²SCAN optical spectrum in VASP, 4 runs (100 atoms): 516 to 757 s each on 16 vCPUs (AMD EPYC, Intel Xeon)."]}